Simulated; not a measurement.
{"formula": "CaMg2Ag", "space_group": "Cmcm", "property": "Bader charges", "method": {"name": "r²SCAN, with Bader's analysis of the density", "program": "our DFT code", "known_error": "In our tests on over 100 crystals, our DFT code's and VASP's mean charges of an element differed by 0.01 e in the median, and by about 0.3 e at most, in perchlorates, where our DFT code's match a calculation with all the electrons."}, "notes": ["A Bader charge is not an oxidation state: in a salt it's usually smaller, and in an alloy it also counts how the atoms share the space.", "Our own script averages the atoms' charges, and gives any maximum of the density on a bond between two like atoms of a non-metal or metalloid to those atoms.", "Electrons between the atoms, as in an electride, count as an atom's unless the density has a maximum there."], "structure": {"cell": {"a": 4.433, "b": 10.698, "c": 8.326}, "sites": [["Ca", "4c", 0, 0.0573, 0.25], ["Mg", "8f", 0, 0.3484, 0.0566], ["Ag", "4c", 0, 0.7699, 0.25]], "relaxed_in": "r²SCAN", "starting_structure": "a calculated one from the Open Quantum Materials Database"}, "values": {"mean_charges_e": {"Ca": 1.32, "Mg": 0.82, "Ag": -2.96}, "mean_basin_volumes_Å3": {"Ca": 16.6, "Mg": 16.6, "Ag": 49.0}}, "ground_state": {"method": "r²SCAN", "program": "our DFT code", "energy_above_hull_meV_per_atom": 0, "magnetic_order": "none"}, "run_times": {"this_property": ["Our DFT code, r²SCAN single point with Bader charges (8 atoms, 480 k-points): 20 s on 4 vCPUs (AMD EPYC)."]}}